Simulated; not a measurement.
{"fragment": "ScCp2", "formula": "ScC10H10", "abbreviations": {"Cp": "cyclopentadienyl, C5H5"}, "face": "Al₃Sc(111)", "about": "Part of a network of reactions for the thermal atomic layer deposition of Al3Sc on itself. The slab was cut from the crystal at rev-vdW-DF2's lattice (a = 4.094 Å), and is 7.3 Å thick, with its lowest 50% of atoms held and Al and Sc outermost. In rev-vdW-DF2 it had the lowest surface energy of 9 endings of 5 low-index faces that aren't polar, each in its smallest cell, at chemical potentials midway between those of the film's equilibria with its two neighbouring solids. In rev-vdW-DF2's tests of this slab with Cl, CO and an adatom, a finer k-mesh than the energies' moved an energy of adsorption by up to 0.03 eV (2.3%), a wider cell (where the site was the same) by 0.04 eV (2.8%), and more held layers by 0.11 eV (7.6%), where the percentages are of those energies' mean size.", "method": "Plane-wave PAW DFT. rev-vdW-DF2 made the structures and vibrations, from starts that learned potentials proposed, and r²SCAN+rVV10, optB88-vdW and RPBE are single points on those structures. optB88-vdW is close kin to rev-vdW-DF2, so their agreement shows little, and RPBE has no dispersion, so it binds large fragments too weakly. A star marks what is adsorbed. Each fragment is alone in its cell on a clean face, where a film that grows is crowded and rough. Energies are electronic, with no zero-point energy unless they say so. The slab is Al84Sc28, with its lowest 56 atoms held, in a cell of 2.03 nm² by 25 Å, with a dipole correction. Its k-mesh is 2×2 shifted for structures and 2×2 shifted for energies, which are extrapolated from a Gaussian smearing of 0.2 eV. Each energy had a search for lower electronic states. rev-vdW-DF2's also tested for a magnet, and the other methods have spin only where it found one. Free molecules and solids were relaxed in rev-vdW-DF2 too, in cells and meshes of their own, and each method has one cutoff for them and the slab. Atoms count as bonded within 1.22 times the sum of their covalent radii plus 0.1 Å, and hollows of different stacking aren't told apart. Wavenumbers are with the slab held still, so by the reduced mass the stretch of a bond to one of its atoms is too low, by up to about half where that atom is much the lighter.", "search": "The learned potential PET-MAD relaxed 112 starts, which were made by docking it at random sites. It then tried 96 changes to the lowest. Another learned potential relaxed 144 more starts. DFT relaxed 4 of the proposed structures.", "known_errors": ["Against 9 binding energies of H, O and small molecules on Ru, Rh and Ir, derived from measurements, the mean absolute error was 0.33 eV (29% of the mean size) in rev-vdW-DF2, 0.49 (43%) in r²SCAN+rVV10, 0.33 (29%) in optB88-vdW and 0.29 (25%) in RPBE. In rev-vdW-DF2, all of them were too strong. RPBE's error is mostly that of NH₃ and two alkanes, which it binds too weakly or not at all. In rev-vdW-DF2, 7 differences between them of over 0.2 eV (0.61 on average) were 25% off, and 100% had the right sign. So rev-vdW-DF2 missed our pass mark (0.2 eV and 25%, with differences under 50% off and 85% right in sign). Trends between faces are barely tested. No measured case had a halogen, a precursor or a large ligand, or was on Mo or a compound.", "In all 26 whole reactions that were checked against tabulated enthalpies (of metal halides, carbonyls and RuO₄), all four methods put the way from the gaseous precursor to the film too far uphill, by a mean 1.6 to 1.9 eV a molecule (47% to 57% of the mean size). Their spread doesn't show this error, and how it's shared among the steps is unknown.", "A random 75 early fragments were searched again, about three times as hard and from another seed. In rev-vdW-DF2 that found a state over 0.1 eV lower (3% of a mean formation energy) in 6 of them, by at most 0.8 eV. The larger ones among them had had about 50 to 65 starts on PET-MAD, where later ones have 112."], "first_starts_that_became_something_else_on_PET-MAD": {"ScH(cyclo[CCHCHCHCH])(Cp)*": 1}, "formation_energy_eV": {"reaction": "Sc(solid) + 10 CH4(g) → ScCp2* + 15 H2(g)", "rev-vdW-DF2": 7.99, "r²SCAN+rVV10": 9.23, "optB88-vdW": 7.88, "RPBE": 10.76, "range": "2.88 eV, 32% of their mean size (1.35 eV without RPBE)", "signs": "agree"}, "in_rev-vdW-DF2": {"bonded": "Sc to 3 Al and 1 Sc; C to 1 Sc (×5)", "bonds_to_the_slab_Å": {"Sc1–Al(s)": [2.75, 2.89, 2.95], "Sc1–Sc(s)": [3.62], "C2–Sc(s)": [2.56], "C4–Sc(s)": [2.58], "C6–Sc(s)": [2.55], "C8–Sc(s)": [2.53], "C10–Sc(s)": [2.52]}, "own_bonds_Å": {"Sc1–C2": 2.72, "Sc1–C4": 2.64, "C2–C4": 1.43, "C4–C6": 1.42, "C6–C8": 1.42, "C2–C10": 1.42, "C8–C10": 1.42, "Sc1–C12": 2.45, "Sc1–C14": 2.45, "C12–C14": 1.42, "Sc1–C16": 2.49, "C14–C16": 1.42, "Sc1–C18": 2.5, "C16–C18": 1.42, "Sc1–C20": 2.48, "C12–C20": 1.42, "C18–C20": 1.42}, "bader_charge_e": 0.11, "bader_charges_e": {"Sc1": 1.43, "C2": -0.22, "C4": -0.23, "C6": -0.14, "C8": -0.16, "C10": -0.14, "C12": -0.16, "C14": -0.17, "C16": -0.15, "C18": -0.18, "C20": -0.15}, "work_function_eV": {"clean": 4.43, "with_it": 3.92}, "d_band_centre_of_the_bonded_atoms_when_clean_eV": 1.96, "largest_move_of_a_slab_atom_Å": 0.65, "wavenumbers_cm-1": "31 61 65 73 94 105 118 133 165 201 246 253 275 294 351 577 583 599 601 682 701 767 771 777 800 803 820 824 828 833 860 868 893 984 993 999 1020 1035 1049 1055 1079 1106 1114 1234 1254 1342 1343 1348 1352 1409 1413 1414 1418 2988 3016 3062 3110 3113 3120 3126 3134 3135 3138", "poses_and_their_eV_above_it_on_the_structures_mesh": [["Sc to 3 Al and 1 Sc; C to 1 Sc (×5)", 0.0], ["Sc to 3 Al and 2 Sc; C to 1 Sc (×5)", 0.02], ["Sc to 2 Al and 1 Sc; C to 1 Sc; H to 1 Sc", 0.21]], "structure_Å": "Sc1 0.00 0.00 2.11; C2 2.06 1.64 2.80; H3 2.20 0.58 3.03; C4 0.85 2.40 2.82; H5 -0.16 2.08 3.12; C6 1.18 3.77 2.66; H7 0.48 4.60 2.70; C8 2.59 3.86 2.56; H9 3.17 4.78 2.52; C10 3.13 2.55 2.62; H11 4.19 2.29 2.64; C12 0.11 -0.56 4.49; H13 0.48 0.19 5.19; C14 -1.24 -0.74 4.09; H15 -2.09 -0.15 4.42; C16 -1.29 -1.83 3.19; H17 -2.19 -2.24 2.73; C18 0.03 -2.32 3.02; H19 0.31 -3.23 2.47; C20 0.90 -1.54 3.83; H21 1.97 -1.69 3.92; Sc(s) 1.84 2.66 0.46; Al(s) 1.42 -0.20 -0.23; Al(s) -1.45 -1.12 -0.13; Al(s) -0.91 1.73 -0.10"}, "run_times": ["a search for a fragment's poses with the learned potential PET-MAD (133 atoms): 1,210 s on 16 vCPUs (AMD EPYC).", "relaxations with a learned potential, and not DFT (133 atoms): 23 s on one shared H100.", "rev-vdW-DF2 relaxation of a slab, 5 runs (112 to 133 atoms): 53 to 1,035 s each on 16 vCPUs (AMD EPYC, Intel Xeon).", "rev-vdW-DF2 single point on a slab, with a search for lower electronic states, 3 runs (112 to 133 atoms): 30 to 324 s each on 16 vCPUs (AMD EPYC).", "r²SCAN+rVV10 single point on a slab, with a search for lower electronic states, 2 runs (112 to 133 atoms): 126 to 146 s each on 16 vCPUs (AMD EPYC).", "optB88-vdW single point on a slab, with a search for lower electronic states, 2 runs (112 to 133 atoms): 43 to 84 s each on 16 vCPUs (AMD EPYC).", "RPBE single point on a slab, with a search for lower electronic states, 2 runs (112 to 133 atoms): 31 to 43 s each on 16 vCPUs (AMD EPYC).", "rev-vdW-DF2 force constants of an adsorbate by finite differences in the DFT code, 4 runs (133 atoms): 1,008 to 1,185 s each on 16 vCPUs (AMD EPYC)."]}